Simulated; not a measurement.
{"formula": "Li2CrTc3O8", "space_group": "R3m", "property": "effective masses", "method": {"name": "r²SCAN+U without spin–orbit coupling or phonons, as the bare bands' conductivity masses, averaged over each edge's carriers at 300 K", "program": "The DFT code and BoltzTraP2 26.3.1"}, "notes": ["A carrier's mass is the harmonic mean over directions.", "The distance to the next band is the least at one k-point, among the states within 0.1 eV of the edge.", "A density-of-states mass is that of one band with both spins which would hold as many carriers.", "The moments are held in their order, which a real crystal may have lost at 300 K. Another order, even of nearly the same energy, can halve or double a heavy mass.", "These masses can depend strongly on the U, and with the same U two codes differed by a quarter in one of our tests. Real carriers in such a crystal may hop as small polarons, which are left out.", "Coordinates of k are in the reciprocal axes of the conventional cell.", "The remaining notes are on the crystal's structure and ground state.", "r²SCAN+U can choose the wrong magnetic order, or give one to a crystal that really has none."], "caution": "Some of these results are doubtful; see the notes after them.", "structure": {"cell": {"a": 5.671, "c": 15.478}, "sites": [["Li", "3a", 0, 0, 0], ["Li", "3a", 0, 0, 0.2522], ["Cr", "3a", 0, 0, 0.6112], ["Tc", "9b", 0.1865, 0.8135, 0.4545], ["O", "3a", 0, 0, 0.3908], ["O", "3a", 0, 0, 0.8772], ["O", "9b", 0.1513, 0.8487, 0.6978], ["O", "9b", 0.178, 0.822, 0.1964]], "relaxed_in": "r²SCAN+U (U = 1 eV on Cr)", "starting_structure": "a guess, made by putting other elements into another crystal's structure, and relaxing or resizing it with learned potentials"}, "values": {"electron_mass_mₑ": 3.8, "electron_masses_by_direction_mₑ": {"in the ab plane": 5.0, "along c": 2.5}, "electron_density_of_states_mass_mₑ": 5.8, "effective_density_of_conduction_states_at_300_K_per_cm3": 3.5e+20, "conduction_bottom_at": "zone-boundary point k = (0.5, 0, 0.5)", "distance_to_the_next_conduction_band_of_its_spin_eV": 0.0, "distance_to_the_conduction_bottom_of_the_other_spin_eV": 0.4, "hole_mass_mₑ": 1.1, "hole_masses_by_direction_mₑ": {"in the ab plane": 0.91, "along c": 2.0}, "hole_density_of_states_mass_mₑ": 0.7, "effective_density_of_valence_states_at_300_K_per_cm3": 1.5e+19, "valence_top_at": "zone-boundary point k = (0, 0, 1.5)", "distance_to_the_next_valence_band_of_its_spin_eV": 2.15, "distance_to_the_valence_top_of_the_other_spin_eV": 0.62}, "ground_state": {"method": "r²SCAN+U", "program": "dft", "energy_above_hull_meV_per_atom": 0, "magnetic_order": "ferromagnetic"}, "notes_on_the_results": {"notes": ["The gap of these bands, 0.13 eV, is well under HSE06's, 0.67, but HSE06 can overstate the gaps of such compounds, so either may be the nearer.", "The real crystal may be a metal, without these band edges.", "The remaining notes are on the crystal's structure and ground state.", "The crystal's relaxation began in space group Cm with 14 atoms in the primitive cell, and ended within 0.03 Å of the higher symmetry of space group R3m.", "The crystal has moments on Tc, which has no U, and in our tests on such compounds so narrow a gap in r²SCAN+U was typically a seventh of HSE06's."], "on_the_method": {"known_error": "We have no test on magnets or on bands as narrow as its electrons', whose masses depend strongly on the functional and the U, and whose real carriers often hop as small polarons."}}, "run_times": {"this_property": ["r²SCAN+U single point with band energies, 5 runs (14 atoms, 320 k-points, spin-polarised): from 9 s (bands at 49 k-points) to 49 s (bands at 320 k-points) on 16 vCPUs (AMD EPYC), summing to 2.2 min.", "BoltzTraP2, band interpolation and Boltzmann transport (14 atoms, 4 bands, 438 irreducible k-points): 9 s on 4 vCPUs (AMD EPYC).", "Together these used 36 vCPU-minutes."]}}